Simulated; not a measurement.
{"formula": "Ti2MoRh9", "space_group": "P4/mmm", "property": "orbital make-up of the electronic states", "method": {"name": "r²SCAN, with Löwdin's projections of the states", "program": "our DFT code", "known_error": "In our tests on 61 crystals, our DFT code and VASP agreed within 0.05 eV on a centre and 1 point on a share nine times in ten, but another choice of orbitals often changes a share by 10 to 60% of itself, and typically moves a centre by 0.1 eV, or by 0.3 for an early metal's d and 0.7 for a metal's p."}, "notes": ["Our DFT code projects the states on free atoms' orbitals, made orthogonal by Löwdin's method, and our own script averages over energy, so counts and shares are approximate.", "A shell's centre is the mean energy of the middle 80% of its filled states, over all its element's atoms, and its marks are the means around their 10% and 90% points. Its count includes its share of the bonds, so a formally empty shell has one too.", "Energies are from the Fermi level, and states are counted down to −12 eV, or −17 for Ti 3d and Mo 4d. A shell may have gaps between its marks, so its centre is a mean and needn't be a level. Weight in a distant band can pull a mark far out, and the centre too.", "Densities of states are of both spins, and are converged to about 5%, except beside narrow peaks and in dips. Those at the Fermi level are averaged over about 0.1 eV, so beside a steep edge they take in its tail.", "The rest of the states lies in shells that aren't named, such as most elements' outer s, or in no orbital, as between the atoms. Most metals' empty p shells aren't projected on, so their neighbours' counts and shares take in part of that weight."], "values": {"filled_shells": {"Ti 3d": {"electrons_per_atom": 2.7, "centre_eV": -2.43, "lower_mark_eV": -4.9, "upper_mark_eV": -0.5}, "Mo 4d": {"electrons_per_atom": 5.0, "centre_eV": -3.37, "lower_mark_eV": -5.6, "upper_mark_eV": -0.8}, "Rh 4d": {"electrons_per_atom": 8.2, "centre_eV": -3.0, "lower_mark_eV": -5.2, "upper_mark_eV": -0.9}}, "states_at_the_fermi_level_per_eV_per_atom": 0.55, "mean_states_per_eV_per_atom_in_ranges_from_the_fermi_level": {"−1.5 to 0 eV": 1.14, "−0.3 to 0 eV": 0.65, "0 to 0.3 eV": 0.52, "0 to 1.5 eV": 0.82}, "shares_at_the_fermi_level_percent": {"Rh 4d": 69, "Ti 3d": 10, "Mo 4d": 7, "the rest": 13}, "states_at_the_fermi_level_per_eV_per_atom_of_its_element": {"Ti 3d": 0.34, "Mo 4d": 0.46, "Rh 4d": 0.51}}, "structure": {"cell": {"a": 3.822, "c": 11.482}, "sites": [["Ti", "2g", 0, 0, 0.3376], ["Mo", "1a", 0, 0, 0], ["Rh", "1c", 0.5, 0.5, 0], ["Rh", "2e", 0, 0.5, 0.5], ["Rh", "2h", 0.5, 0.5, 0.3323], ["Rh", "4i", 0, 0.5, 0.164]], "relaxed_in": "r²SCAN", "starting_structure": "a calculated one from the Alexandria database"}, "ground_state": {"method": "r²SCAN", "program": "our DFT code", "energy_above_hull_meV_per_atom": 0, "magnetic_order": "none"}, "notes_on_the_results": {"notes": ["Within 1.5 eV of the Fermi level the density of states, per eV and atom and averaged over about 0.1 eV, is highest (1.71) at −1.35 eV. Within 1.5 eV of the Fermi level it is lowest (0.50) at +0.20 eV."]}, "run_times": {"this_property": ["Our DFT code, r²SCAN single point with density of states (12 atoms, 243 k-points, 1,734-point k-mesh for the density of states): 12 s on 16 vCPUs (AMD EPYC)."]}}